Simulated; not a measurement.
{"formula": "ZnO", "space_group": "P3m1", "property": "lattice thermal conductivity", "of": {"temperature_K": 600}, "method": {"name": "the phonons' Boltzmann equation with three-phonon, four-phonon and isotope scattering, and wave-like tunnelling between branches, on forces from r²SCAN", "program": "The DFT code, phono3py 4.13 and FourPhonon 1.3, with our own scripts for the force constants", "known_error": "In our tests near 300 K, some in PBEsol, crystals that were too anharmonic for this method or had imaginary modes came out at 0.3 to 4 times the measured value."}, "notes": ["An element's sites are numbered in the order in which the structure lists them.", "Wavevectors q are in the reciprocal axes of the conventional cell.", "The remaining notes are on the crystal's structure and ground state.", "The gap of an oxide of Zn, Cd, In or tetravalent Sn in r²SCAN is often half the real one."], "caution": "Some of these results are doubtful; see the notes after them.", "values": {"conductivity_W_per_m_K": null}, "structure": {"cell": {"a": 3.225, "c": 13.102}, "sites": [["Zn", "1a", 0, 0, 0], ["Zn", "1a", 0, 0, 0.3995], ["Zn", "1b", "1/3", "2/3", 0.1998], ["Zn", "1b", "1/3", "2/3", 0.5996], ["Zn", "1c", "2/3", "1/3", 0.7998], ["O", "1a", 0, 0, 0.2491], ["O", "1a", 0, 0, 0.8492], ["O", "1b", "1/3", "2/3", 0.0494], ["O", "1b", "1/3", "2/3", 0.4488], ["O", "1c", "2/3", "1/3", 0.649]], "relaxed_in": "r²SCAN", "starting_structure": "a calculated one from the Open Quantum Materials Database"}, "ground_state": {"method": "r²SCAN", "program": "dft", "energy_above_hull_meV_per_atom": 6, "magnetic_order": "none"}, "notes_on_the_results": {"notes": ["The conductivity isn't settled, since in displacements as large as thermal motion's at 600 K the cubic forces are 30.9% of the harmonic ones, and we trust force constants of the lattice at rest only up to 30%. Its phonons' widths are on average 1.9% of their frequencies. The fitted force constants give no imaginary phonon.", "The solution itself came to 16.5 W/(m K), as a mean over directions. That and the figures below may be far off, and count as no values. In our tests, crystals that were too anharmonic mostly came out at 0.4 to 0.9 times their measured conductivities, but CuI at 4 times. The force constants were fitted to the forces in 142 randomly displaced supercells, with Born charges found by perturbation theory with r²SCAN.", "By direction, the solution came to 16.2 W/(m K) in the plane of a and b, and 17.0 along c.", "The heat capacity is 3.30 MJ/(m³ K). In displacements as large as classical thermal motion's, the cubic forces are 31% of the harmonic ones. The strongest bonds set that figure, which says little of a loosely held atom. Over all the modes, most of which carry little heat, the phonons' widths are on average 1.9% of their frequencies. Four-phonon collisions make 26% of the scattering of those that carry the heat.", "Half of the heat is carried by phonons below 75 cm⁻¹, and nine tenths below 170, in a spectrum that reaches 562 and whose widest gap runs from 265 to 385. Half is carried by free paths of over 41 nm, in modes that hold 2.0% of the heat capacity. Half is carried by phonons that are faster than 2.9 km/s, and half by those that live longer than 13 ps. These medians follow whichever modes still carry the heat, so more scattering can raise them.", "By frequency, in steps of 25 cm⁻¹ from zero, the shares of the heat are 5, 19, 25, 15, 13, 9, 5, 3 and 3%, with 4% above 225. By branch, counted from the lowest at each wavevector, the first 6 carry 13, 15, 15, 8, 14 and 3%, and the other 24 together 32%.", "These are the 8 modes with the largest shares of the heat on this mesh of 867 wavevectors, each with its number of equivalent wavevectors, its frequency, speed and lifetime, and their joint share: branch 3 at q = (1/17, 0, 0), ×6, 44 cm⁻¹, 6.3 km/s, 70 ps, 6.7%; branch 5 at q = (0, 1/17, 1/3), ×6, 64 cm⁻¹, 5.9 km/s, 37 ps, 3.3%; branch 5 at q = (0, 0, 1/3), ×2, 55 cm⁻¹, 6.4 km/s, 64 ps, 3.2%; branch 5 at q = (1/17, 0, 1/3), ×6, 62 cm⁻¹, 5.0 km/s, 43 ps, 2.9%; branch 2 at q = (1/17, 0, 0), ×6, 19 cm⁻¹, 2.8 km/s, 100 ps, 1.9%; branch 1 at q = (1/17, 0, 1/3), ×6, 32 cm⁻¹, 2.9 km/s, 79 ps, 1.7%; branch 2 at q = (0, 1/17, 1/3), ×6, 38 cm⁻¹, 4.0 km/s, 34 ps, 1.5%; branch 1 at q = (1/17, 0, 0), ×6, 18 cm⁻¹, 2.9 km/s, 68 ps, 1.4%. The modes nearest Γ also stand for the longer waves that the mesh misses, so their shares, and those of the lowest frequencies, depend on the mesh. The four-phonon rates are sampled at random, so the lifetime and share of a mode that is scattered mostly that way can be far off.", "It would be 40% higher without four-phonon scattering, 4% higher with one isotope of each element, and 2% lower by relaxation times, which treat every collision as resisting the flow. Tunnelling between modes gives 4% of it, or 0.59 W/(m K), which is left out of the shares of the heat above. Our own correction for the longest sound waves, which phono3py's mesh samples poorly, gives 10% of the conductivity. In grains of 100 nm, whose walls scatter every phonon, it is 10.6 W/(m K), or 64% as much. That includes 0.58 W/(m K) of tunnelling, which was calculated again with the walls' scattering added to the modes' widths. Of the heat in those grains, tunnelling aside, half is carried below 100 cm⁻¹ and nine tenths below 197, and the lowest three branches carry 34%. With tunnelling, the conductivity within such a grain is 10.8 W/(m K) along a, 10.8 along b and 10.2 along c. Tunnelling isn't calculated again for the mean values without four-phonon scattering and with one isotope of each element, but is held at 0.59 W/(m K).", "By the fitted force constants, the lowest optical mode at Γ is 57 cm⁻¹, moving the atoms mostly perpendicular to c, with 83% of its kinetic energy on Zn (30% on Zn5 and 28% on Zn3) and 17% on O; and the lowest mode of the waves that double the cell, at A, is 31 cm⁻¹, moving the atoms mostly perpendicular to c, with 81% of its kinetic energy on Zn (31% on Zn3 and 24% on Zn2) and 19% on O. Under 40 cm⁻¹ the fit can be off by tens of cm⁻¹, and can hide a weak instability. A mode can be low because its atoms are heavy, so these shares needn't show which atom is held most loosely.", "A separate calculation of its harmonic spectrum, by frozen waves, found no imaginary mode at its own wavevectors.", "The remaining notes are on the crystal's structure and ground state.", "The crystal lies 6 meV per atom above another structure of this formula, a measured one (COD 2300450) in space group P6_3mc."]}, "run_times": {"this_property": ["Drawing of randomly displaced supercells: 2 s on 4 vCPUs (AMD EPYC).", "r²SCAN single point, 104 runs: from 4 s (50 atoms, 12 k-points) to 26 s (50 atoms, 24 k-points) on 16 vCPUs, summing to 20 min.", "r²SCAN single point, 42 runs: from 19 s (30 atoms, 20 k-points) to 29 s (40 atoms, 15 k-points) on 4 vCPUs (Intel Xeon), summing to 18 min.", "r²SCAN DFPT permittivity and Born charges with their ground state (10 atoms, 225 k-points, 441-point k-mesh for the density and further k-points of its own for the field's response): 39 s on 16 vCPUs (AMD EPYC).", "phono3py and FourPhonon, phonon Boltzmann transport with three-phonon scattering and randomly sampled four-phonon processes, after a fit of force constants to given forces (10 atoms, 867 three-phonon q-points): 3.6 min on 16 vCPUs (AMD EPYC).", "Together these used 7.7 vCPU-hours."]}}